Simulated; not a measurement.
{"what": "The passage of one Na atom through monolayer 1H-MoS₂ with two S vacancies, one in each face and as close as they can be.", "series": ["Metals through monolayer 1H-MoS₂ with two S vacancies, one in each face and as close as they can be (the metal changes)", "Na through monolayer 1H-MoS₂ with two S vacancies, one in each face and as close as they can be, under biaxial tension (the strain changes)", "Na through openings in monolayer 1H-MoS₂ (the opening changes)", "Na through sheets with two chalcogen vacancies, one in each face and as close as they can be (the sheet changes)"], "method": "Plane-wave PAW DFT in our DFT code, with a smooth cutoff about 450 eV, Gaussian smearing of 0.01 eV, a dipole correction and a search for lower electronic states at each minimum and top. Structures, and every value that names no other method, are from r²SCAN+rVV10 on Γ alone, at its own lattice constant. The values of HSE06+rVV10, rev-vdW-DF2, RPBE are single points at those structures, and not their own minima or saddles. HSE06's rVV10 has our DFT code's own fitted damping. RPBE has no dispersion. Each value under energies includes the change that r²SCAN+rVV10 gave on a Γ-centred 3×3 k-mesh. The periodic cell is neutral, with one guest, and the sheet free-standing, with no substrate, metal film or field. Energies are static, with no zero-point or thermal terms, and with collinear spin and no spin–orbit coupling.", "search": "The learned potential PET-MAD-S 1.6 proposed the structures: it dropped the atom on up to ten spots of each face (or of one, where they're alike) and put it at 16 random places in the sheet, all within 2.4 Å of the defect's middle, and relaxed 10 ways through, of which 2 had their minima relaxed in DFT. The minima and tops given here were then relaxed in r²SCAN+rVV10, with every atom free and the cell fixed, the tops by a climbing elastic band. The atom was also dropped into the widest channel in r²SCAN+rVV10 itself. The path is the lowest over all those hops, which may be joined through copies by symmetry. Hops that looked far lower than the highest weren't climbed. No path was tried on which the atom stays behind in place of one of the sheet's, so a lower route may exist.", "lab_check": "The barriers are unchecked, as we found no measured one for a metal's passage through a known opening. Against related measurements, mostly on supported sheets or bulk crystals, r²SCAN+rVV10 missed two of our marks. Taking a top under the free atom's energy plus 0.3 eV as passable, it gave 4 of 5 reported outcomes (3 of them inferred with DFT's help), but not the only one that was blocked, Au at bilayer silica. For K on graphene it gave a binding 46% (0.46 eV) stronger, and a height just over 7% lower, than those on graphite, against marks of 25% and 7%. It met our marks on 6 bond lengths in graphene's holes (1.2% off on average; 4 are EXAFS fits of N-doped carbon powders) and on adatoms' sites and magnetism (5 of 6 right, but not Co's site).", "known_errors": "The search can miss a lower path or minimum. A second one, with other random starts and twice the effort, moved 5 of 58 random cases' barriers by over 0.1 eV: one down by 0.4 eV (53%), and four up by 8 to 14%. Another learned potential led DFT to a barrier over 0.1 eV lower in 2 of 27 (by 4 to 5%), and to such a deeper minimum in 1 of 28 (by 7% of its binding). Cells about twice as large moved 10 barriers by 0.05 eV on average (1.5% of their mean, but 45% of the smallest), and their binding energies by up to 7%, though the cases that depend most on the k-mesh weren't among them. In 4 cases VASP, on the same structures, differed by up to 0.02 eV in the barrier (at most 8%) and up to 0.13 eV in the binding energy (29% of that one).", "definitions": "A minimum counts if the guest has pulled none of the sheet's atoms from its place and lies within 3.2 Å of the defect's axis, or else only where no other was found. A landing is the lowest such one that an atom dropped from that side relaxed into, which can lie within the sheet, or at which the proposed paths stopped at over 2.1 Å from the middle on that side, if the way from there has the same top. A barrier is the path's top over that landing, so it leaves out the energy to get away again afterwards. The binding energy is the free atom's and the empty sheet's, less that of the deepest minimum that counts, which needn't lie on the path. A height is over the sheet's middle plane, as that lies about the atom. The solid metal is bcc Na.", "empty_sheet": {"cell": "Mo27S52", "unstrained_lattice_constant_A": 3.172, "faces_are_alike": true, "widest_straight_channel_radius_to_the_nuclei_A": 1.73, "cell_moment_muB": {"r²SCAN+rVV10": 0.0, "HSE06+rVV10": 0.0, "rev-vdW-DF2": 0.0, "RPBE": 0.0}, "highest_filled_and_lowest_empty_level_from_the_upper_vacuum_eV": {"r²SCAN+rVV10": [-6.07, -4.88], "HSE06+rVV10": [-6.38, -4.7]}, "about": "This is the lowest form that was found from starts near the plain cut. One whose atoms have hopped to other sites could be lower.", "largest_move_as_the_opening_relaxed_A": 0.18}, "free_atom_moment_muB": {"r²SCAN+rVV10": 1.0, "HSE06+rVV10": 1.0, "rev-vdW-DF2": 1.0, "RPBE": 1.0}, "energies": {"barrier_from_above_eV": {"r²SCAN+rVV10": 6.37, "HSE06+rVV10": 5.97, "rev-vdW-DF2": 6.22, "RPBE": 6.52}, "binding_energy_eV": {"r²SCAN+rVV10": 2.47, "HSE06+rVV10": 2.55, "rev-vdW-DF2": 2.14, "RPBE": 1.89}, "top_over_the_free_atom_eV": {"r²SCAN+rVV10": 3.9, "HSE06+rVV10": 3.42, "rev-vdW-DF2": 4.09, "RPBE": 4.63}, "deepest_minimum_over_the_solid_metal_eV": {"r²SCAN+rVV10": -1.33}, "top_over_the_solid_metal_eV": {"r²SCAN+rVV10": 5.03}, "deepest_minimum_over_an_adatom_on_the_perfect_sheet_eV": {"r²SCAN+rVV10": -0.97, "HSE06+rVV10": -1.09, "rev-vdW-DF2": -0.95, "RPBE": -1.02}, "top_over_an_adatom_on_the_perfect_sheet_eV": {"r²SCAN+rVV10": 5.4, "HSE06+rVV10": 4.88, "rev-vdW-DF2": 5.27, "RPBE": 5.5}}, "agreement": {"barrier_from_above": "The 4 functionals span 0.55 eV (9% of r²SCAN+rVV10's value), and agree on the sign.", "binding_energy": "The 4 functionals span 0.66 eV (27% of r²SCAN+rVV10's value), and agree on the sign.", "top_over_the_free_atom": "The 4 functionals span 1.21 eV (31% of r²SCAN+rVV10's value), and agree on the sign."}, "rates": {"about": "log₁₀ of the passages a second of an atom at the upper landing, by Arrhenius's law with an assumed, and not calculated, attempt frequency of 10¹³ per second. It leaves out getting away on the far side, and the atom's leaving by easier ways.", "at_100_C": {"r²SCAN+rVV10": -73.0, "HSE06+rVV10": -67.6, "rev-vdW-DF2": -71.0, "RPBE": -75.1, "spread_in_decades": 7.4}, "at_400_C": {"r²SCAN+rVV10": -34.7, "HSE06+rVV10": -31.7, "rev-vdW-DF2": -33.6, "RPBE": -35.8, "spread_in_decades": 4.1}}, "landing_from_above": {"height_A": 2.86, "nearest_neighbours_A": {"S": [3.17, 3.17], "Mo": [3.3, 3.3, 3.36]}, "guest_hirshfeld_moment_muB": 0.0, "guest_bader_charge_e": 0.89, "largest_move_of_a_sheet_atom_A": 0.09, "cell_moment_muB": {"r²SCAN+rVV10": 1.0, "HSE06+rVV10": 1.0, "rev-vdW-DF2": 1.0, "RPBE": 1.0}, "highest_filled_and_lowest_empty_level_from_the_upper_vacuum_eV": {"r²SCAN+rVV10": [-4.81, -4.2], "HSE06+rVV10": [-5.22, -4.01]}}, "top_of_the_path": {"height_A": -0.0, "nearest_neighbours_A": {"Mo": [2.42, 2.59, 2.59, 3.29, 3.29]}, "guest_hirshfeld_moment_muB": 0.01, "guest_bader_charge_e": 0.74, "sheet_bonds_made": ["Mo–S from 4.14 to 2.50 Å", "Mo–S from 4.14 to 2.50 Å"], "largest_move_of_a_sheet_atom_A": 1.71, "cell_moment_muB": {"r²SCAN+rVV10": 1.0, "HSE06+rVV10": 1.0, "rev-vdW-DF2": 1.0, "RPBE": 1.0}, "highest_filled_and_lowest_empty_level_from_the_upper_vacuum_eV": {"r²SCAN+rVV10": [-5.55, -5.09], "HSE06+rVV10": [-5.82, -5.1]}, "energy_of_bending_the_sheet_alone_eV": 4.59}, "path": {"about": "From above to below, in r²SCAN+rVV10, without the finer mesh. Energies count from the landing from above, and the images' include the smearing's entropy.", "steps": [{"minimum_eV": 0.0, "height_A": 2.86, "nearest_neighbours_A": {"S": [3.17, 3.17], "Mo": [3.3, 3.3, 3.36]}}, {"hop": "climbed", "top_eV": 6.31, "images_height_A": [2.86, 2.71, 2.56, 1.27, -0.0, -1.25, -2.52, -2.71, -2.86], "images_eV": [0.0, 0.39, 3.41, 4.8, 6.31, 4.83, 3.41, 0.41, 0.0], "images_cell_moment_muB": [1.0, 1.0, 1.0, 1.0, 1.0, 1.0, 1.0, 1.0, 1.0]}, {"minimum_eV": 0.0, "height_A": -2.86, "nearest_neighbours_A": {"S": [3.17, 3.17], "Mo": [3.3, 3.3, 3.36]}}], "crosses_this_far_from_the_axis_A": 0.9, "higher_paths_tops_eV": [7.69]}, "structures": {"about": "Cartesian positions in Å, from r²SCAN+rVV10, of the guest and of 24 of the sheet's atoms about its way.", "cell": [[14.276, 8.242, 0.0], [-14.276, 8.242, 0.0], [0.0, 0.0, 17.0]], "empty": ["Mo 3.12 -1.80 0.00", "Mo 1.43 0.82 0.00", "S 3.05 0.02 1.55", "S 3.05 0.02 -1.55", "Mo 4.71 0.92 0.00", "Mo -1.43 0.82 0.00", "Mo -3.15 3.62 0.00", "S -1.54 2.63 1.55", "S -1.54 2.63 -1.55", "Mo 0.00 3.60 0.00", "S 1.54 2.63 1.55", "S 1.54 2.63 -1.55", "Mo 3.15 3.62 0.00", "S 4.75 2.74 1.55", "S 4.75 2.74 -1.55", "Mo -3.12 -1.80 0.00", "S -1.51 -2.65 1.55", "S -1.51 -2.65 -1.55", "Mo 1.56 -4.54 0.00", "Mo 0.00 -1.65 0.00", "S 1.51 -2.65 1.55", "S 1.51 -2.65 -1.55", "S -3.05 0.02 1.55", "S -3.05 0.02 -1.55"], "landing_from_above": ["Na 0.00 0.17 2.84", "Mo 3.15 -1.80 -0.01", "Mo 1.50 0.78 -0.03", "S 3.09 0.00 1.56", "S 3.11 0.00 -1.58", "Mo 4.74 0.92 0.00", "Mo -1.50 0.78 -0.03", "Mo -3.16 3.62 0.00", "S -1.54 2.62 1.53", "S -1.55 2.64 -1.55", "Mo 0.00 3.60 -0.01", "S 1.54 2.62 1.53", "S 1.55 2.64 -1.55", "Mo 3.16 3.62 0.00", "S 4.75 2.74 1.55", "S 4.75 2.74 -1.55", "Mo -3.15 -1.80 0.00", "S -1.52 -2.62 1.55", "S -1.52 -2.64 -1.56", "Mo 1.56 -4.53 0.01", "Mo 0.00 -1.61 -0.01", "S 1.52 -2.62 1.55", "S 1.52 -2.64 -1.56", "S -3.09 0.01 1.56", "S -3.11 0.00 -1.58"], "top_of_the_path": ["Na 0.81 0.47 0.00", "Mo 3.15 -1.83 0.00", "Mo 2.90 1.68 0.00", "S 3.36 -0.06 1.59", "S 3.36 -0.06 -1.59", "Mo 5.11 0.65 0.00", "Mo -1.78 0.60 0.00", "Mo -3.12 3.55 0.00", "S -1.52 2.51 1.52", "S -1.52 2.51 -1.52", "Mo -0.01 3.65 0.00", "S 1.63 2.94 1.59", "S 1.63 2.93 -1.59", "Mo 3.12 4.11 0.00", "S 4.65 2.68 1.49", "S 4.65 2.68 -1.49", "Mo -3.31 -1.91 0.00", "S -1.74 -2.76 1.61", "S -1.74 -2.76 -1.61", "Mo 1.52 -4.48 0.00", "Mo -0.36 -1.84 0.00", "S 1.41 -2.58 1.52", "S 1.41 -2.58 -1.52", "S -3.26 -0.13 1.61", "S -3.26 -0.13 -1.61"]}, "run_times": ["relaxation with r²SCAN+rVV10 in our DFT code (3 atoms): 6 s on 8 vCPUs (AMD EPYC).", "starting structures, relaxed by the learned potential PET-MAD-S 1.6 (79 atoms): 47 s on 4 vCPUs (AMD EPYC).", "r²SCAN+rVV10 relaxations in our DFT code, with searches for lower electronic states, 18 runs (79 to 80 atoms): 88 to 307 s each on 16 vCPUs (AMD EPYC, Intel Xeon).", "a search for resting places and paths, by the learned potential PET-MAD-S 1.6 (80 atoms): 1,028 s on 8 vCPUs (AMD EPYC).", "r²SCAN+rVV10 climbing elastic band in our DFT code, with a search for lower electronic states at its top, 2 runs (80 atoms): 1,426 to 2,933 s each on 16 vCPUs (AMD EPYC).", "single points in our DFT code, with searches for lower electronic states, by r²SCAN+rVV10, rev-vdW-DF2, RPBE, 4 runs (1 to 80 atoms): 30 to 1,412 s each on 16 vCPUs (AMD EPYC).", "HSE06+rVV10 single point in our DFT code, started from r²SCAN+rVV10's, with searches for lower electronic states, 3 runs (1 to 80 atoms): 17 to 70 s each on one H200.", "single points in our DFT code, with searches for lower electronic states, by r²SCAN+rVV10 (79 atoms): 305 s on 16 vCPUs (AMD EPYC).", "HSE06+rVV10 single point in our DFT code, started from r²SCAN+rVV10's, with searches for lower electronic states (79 atoms): 34 s on one H100.", "r²SCAN+rVV10 relaxation of the solid metal in our DFT code (1 atoms): 9 s on 8 vCPUs (AMD EPYC)."]}